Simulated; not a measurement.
{"material": "amorphous Ge₃₁As₈Se₆₁", "family": "chalcogenide glasses", "design": {"Ge": 31, "As": 8, "Sb": 0, "Si": 0, "Ga": 0, "chalcogens": {"Se": 100}}, "nominal_atomic_percent": {"Ge": 31, "As": 8, "Se": 61.0}, "method": "A learned potential (a NEP fitted to r²SCAN-D3) cooled 16 melts of about 400 atoms from 1400 K at 0.5 K/ps in LAMMPS. The melts were cooled under 0.1 GPa, which was then released. The densities and neighbours are the potential's, at 300 K, over the 16 that stayed amorphous. The mean coordination counts an atom's neighbours, which lie within 1.18 times the sum of the covalent radii. The neighbours are counted in the same way. The rest are means over small cells, which the potential quenched faster. r²SCAN-D3 in the DFT code relaxed the atoms without spin, in a cell whose volume the potential had set, and HSE06 was run on the result. A gap lies between a cell's highest filled and lowest empty levels at Γ. The gap without tail states leaves about four orbitals per hundred atoms out of each band. The formation energy is from the elements' crystals, with no correction. The quench is many orders of magnitude faster than any real melt's, and the glass has no hydrogen or pores, so a deposited film may be denser or lighter. This composition may crystallise or unmix when it is really melted. In tests r²SCAN-D3 lowered the potential's resting cells by 20 to 75 meV/atom, so the potential's structures are approximate.", "check_against_measurements": {"summary": "This method's density was compared with 44 bulk chalcogenide glasses. It was 5% low on average and 12% low at worst, and a change between any two was off by 4.4% (root mean square). Between like glasses of one series it did no better than keeping the volume of an atom constant. The error follows the composition, for a reason that is unchecked. Ge–As–Se glasses with at most 25% Ge and at least 60% Se were 6 to 10% too light and GeS₂ 12%, while selenides with 33 to 40% Ge were within 2%, glasses with Ga within about 3%, and tellurides 0 to 5% too light. The number density is the same quantity over the known mean mass, so it has the same errors. No deposited film was compared, and nor was any gap, formation energy or coordination number.", "properties": {"density": {"bar": "met", "least_change_taken_as_resolved": "13%"}, "number density": {"bar": "met", "least_change_taken_as_resolved": "13%"}}}, "density_g_per_cm3": {"mean": 4.161, "standard_error": 0.013}, "atoms_per_nm3": {"mean": 32.68, "standard_error": 0.099}, "mean_coordination": {"mean": 2.706, "standard_error": 0.003}, "formation_energy_ev_per_atom": {"mean": -0.153, "standard_error": 0.004}, "r2scan_gap_ev": {"mean": 0.839, "standard_error": 0.086}, "r2scan_gap_without_tail_states_ev": {"mean": 1.604, "standard_error": 0.038}, "hse06_gap_ev": {"mean": 1.254, "standard_error": 0.101}, "hse06_gap_without_tail_states_ev": {"mean": 2.092, "standard_error": 0.05}, "each_glass_density_g_per_cm3": [4.192, 4.204, 4.186, 4.173, 4.179, 4.096, 4.193, 4.129, 4.102, 4.187, 4.209, 4.157, 4.07, 4.205, 4.074, 4.223], "neighbours": {"As": {"As": {"number": 0.434, "distance_angstrom": 2.524}, "Ge": {"number": 0.541, "distance_angstrom": 2.497}, "Se": {"number": 2.016, "distance_angstrom": 2.438}}, "Ge": {"As": {"number": 0.14, "distance_angstrom": 2.497}, "Ge": {"number": 0.091, "distance_angstrom": 2.559}, "Se": {"number": 3.595, "distance_angstrom": 2.417}}, "Se": {"As": {"number": 0.264, "distance_angstrom": 2.438}, "Ge": {"number": 1.827, "distance_angstrom": 2.417}, "Se": {"number": 0.008, "distance_angstrom": 2.38}}}, "small_cells": {"asked": 6, "relaxed": 6, "with_hse06": 6, "whose_relaxation_ended_early": 0, "with_crystalline_order": 0}, "run_times": ["a learned potential's quench at 0.5 K/ps in LAMMPS, 4 melts to a run, 4 runs (400 atoms): 6,482 to 6,546 s each on 4 vCPUs (AMD EPYC).", "a learned potential's quench of 6 small cells in LAMMPS (80 atoms): 233 s on 4 vCPUs (AMD EPYC).", "r²SCAN-D3 relaxation, 6 runs (77 to 83 atoms): 171 to 330 s each on 16 vCPUs (AMD EPYC).", "r²SCAN-D3 single point, 6 runs (77 to 83 atoms): 14 to 18 s each on 16 vCPUs (AMD EPYC, Intel Xeon).", "HSE06 single point, 6 runs (77 to 83 atoms): 31 to 49 s each on 16 vCPUs (AMD EPYC, Intel Xeon)."]}